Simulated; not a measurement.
{"formula": "Sc2GaAl", "space_group": "P4/mmm", "property": "orbital make-up of the electronic states", "method": {"name": "r²SCAN, with Löwdin's projections of the states", "program": "our DFT code", "known_error": "In our tests on 61 crystals, our DFT code and VASP agreed within 0.05 eV on a centre and 1 point on a share nine times in ten, but another choice of orbitals often changes a share by 10 to 60% of itself, and typically moves a centre by 0.1 eV, or by 0.3 for an early metal's d and 0.7 for a metal's p."}, "notes": ["Our DFT code projects the states on free atoms' orbitals, made orthogonal by Löwdin's method, and our own script averages over energy, so counts and shares are approximate.", "A shell's centre is the mean energy of the middle 80% of its filled states, over all its element's atoms, and its marks are the means around their 10% and 90% points. Its count includes its share of the bonds, so a formally empty shell has one too.", "Energies are from the Fermi level, and states are counted down to −17 eV. A shell may have gaps between its marks, so its centre is a mean and needn't be a level. Weight in a distant band can pull a mark far out, and the centre too.", "Densities of states are of both spins, and are converged to about 5%, except beside narrow peaks and in dips. Those at the Fermi level are averaged over about 0.1 eV, so beside a steep edge they take in its tail.", "The rest of the states lies in shells that aren't named, such as most elements' outer s, or in no orbital, as between the atoms. Most metals' empty p shells aren't projected on, so their neighbours' counts and shares take in part of that weight.", "The d shell of Sc is wide enough to take in part of the neighbours' states, so its weight in the filled states and at the Fermi level can be too high."], "structure": {"cell": {"a": 3.35, "c": 6.736}, "sites": [["Sc", "2g", 0, 0, 0.2448], ["Ga", "1c", 0.5, 0.5, 0], ["Al", "1d", 0.5, 0.5, 0.5]], "relaxed_in": "r²SCAN", "starting_structure": "a calculated one from the Alexandria database"}, "values": {"filled_shells": {"Sc 3d": {"electrons_per_atom": 2.0, "centre_eV": -1.95, "lower_mark_eV": -5.4, "upper_mark_eV": -0.3}, "Ga 4s": {"electrons_per_atom": 1.2, "centre_eV": -6.86, "lower_mark_eV": -8.6, "upper_mark_eV": -3.9}, "Ga 4p": {"electrons_per_atom": 2.4, "centre_eV": -2.77, "lower_mark_eV": -6.2, "upper_mark_eV": -1.0}, "Al 3p": {"electrons_per_atom": 2.4, "centre_eV": -2.76, "lower_mark_eV": -6.1, "upper_mark_eV": -1.0}}, "states_at_the_fermi_level_per_eV_per_atom": 0.39, "mean_states_per_eV_per_atom_in_ranges_from_the_fermi_level": {"−1.5 to 0 eV": 0.47, "−0.3 to 0 eV": 0.4, "0 to 0.3 eV": 0.42, "0 to 1.5 eV": 1.07}, "shares_at_the_fermi_level_percent": {"Sc 3d": 71, "Ga 4p": 8, "Al 3p": 7, "Ga 4s": 3, "the rest": 11}, "states_at_the_fermi_level_per_eV_per_atom_of_its_element": {"Sc 3d": 0.56, "Ga 4s": 0.041, "Ga 4p": 0.13, "Al 3p": 0.11}}, "ground_state": {"method": "r²SCAN", "program": "our DFT code", "energy_above_hull_meV_per_atom": 55, "magnetic_order": "none"}, "notes_on_the_results": {"notes": ["Within 1.5 eV of the Fermi level the density of states, per eV and atom and averaged over about 0.1 eV, is highest (1.51) at +1.00 eV. Within 1.5 eV of the Fermi level it is lowest (0.32) at +0.05 eV."]}, "run_times": {"this_property": ["Our DFT code, r²SCAN single point with density of states (4 atoms, 726 k-points, 4,000-point k-mesh for the density of states): 14 s on 4 vCPUs (AMD EPYC)."]}}